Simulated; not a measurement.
{"formula": "InTiNbO6", "space_group": "P-31c", "property": "elastic stiffness", "method": {"name": "r²SCAN, from the stresses under strains of about 1% with the atoms relaxed, at 0 K", "program": "dft", "known_error": "In our tests of r²SCAN on semiconductors and insulators without moments, the bulk modulus was typically 6% from the measured one (167 crystals), and the shear modulus 4%, mostly too high (57)."}, "notes": ["The constants are the independent ones, in Voigt's notation, with x along a and y in the plane of a and b.", "The first three moduli are a polycrystal's, as Hill's means of Reuss's and Voigt's bounds, and they give the sound speeds and the Debye temperature. The hydrostatic bulk modulus is a single crystal's, in the limit of zero pressure. The minimum conductivity is Cahill's estimate of what vibrations alone would carry in the same solid fully disordered, at high temperature, and isn't the crystal's.", "An elastically stable crystal can still have unstable vibrations.", "The remaining notes are on the crystal's structure and ground state.", "In a wide-gap oxide of Ti, V, Nb, Ta, Mo or W, the gap in r²SCAN is typically 0 to 15% below the measured edge of absorption, by our tests."], "values": {"bulk_modulus_GPa": 183, "shear_modulus_GPa": 85.6, "young_modulus_GPa": 222, "poisson_ratio": 0.3, "elastically_stable": true, "elastic_constants_GPa": {"C11": 355, "C12": 160, "C13": 118, "C33": 217, "C44": 79.8, "C15": 4.9}, "density_g_per_cm3": 5.58, "hydrostatic_bulk_modulus_GPa": 176, "bulk_modulus_bounds_GPa": [176, 191], "shear_modulus_bounds_GPa": [84.3, 86.9], "universal_anisotropy_index": 0.24, "bulk_over_shear_modulus": 2.14, "young_moduli_along_x_y_z_GPa": [259, 259, 164], "linear_compressibilities_along_x_y_z_per_TPa": [1.18, 1.18, 3.32], "longitudinal_sound_speed_km_per_s": 7.3, "transverse_sound_speed_km_per_s": 3.92, "mean_sound_speed_km_per_s": 4.37, "debye_temperature_K": 575, "minimum_lattice_thermal_conductivity_W_per_m_K": 1.6}, "structure": {"cell": {"a": 5.138, "c": 9.151}, "sites": [["In", "2b", 0, 0, 0], ["Ti", "2c", "1/3", "2/3", 0.25], ["Nb", "2d", "2/3", "1/3", 0.25], ["O", "12i", 0.0037, 0.3544, 0.1351]], "relaxed_in": "r²SCAN", "starting_structure": "a calculated one from the Alexandria database"}, "ground_state": {"method": "r²SCAN", "program": "dft", "energy_above_hull_meV_per_atom": 43, "magnetic_order": "none"}, "run_times": {"this_property": ["r²SCAN relaxation in a fixed cell for the elastic constants, 5 runs (18 atoms, 144 k-points): from 8 s (1 step) to 18 s (6 steps) on 16 vCPUs (AMD EPYC), summing to 78 s."]}}